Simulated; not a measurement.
{"subject": "A step of wet etching: the Si–Si bond of Si(AsH₂)(SiH₃)(OH)–SiH₃, attacked in water by OH⁻, with 3 further water molecules", "context": "The cluster is a free molecule that stands for one site of silicon with arsenic, with no lattice to hold it. The etchant is met in TMAH, KOH and ammonia baths. Clusters and etchants are crossed systematically, so this needn't be a workable etch, and one step's rate isn't a film's etch rate.", "cluster_smiles": "O[Si:1]([SiH3])([AsH2])[SiH3:2]", "etchant_smiles": "[OH-:3]", "numbered_atoms": "1 is the centre, 2 leaves it, and 3 or an atom like it attacks. Protons on N, O, S and halogens are free to move, so the names are of the starting forms.", "total_charge": -1, "method": {"search": "A learned potential (OrbMol-v2), with a correction for the solvent that we fitted to DFT, searched at random for the complexes, intermediates and saddles, with protons passing directly or by way of the other molecules. It kept only paths on which the named etchant breaks the named bond, though a water may bind the centre too, and which leave the cluster's other bonds whole. So an attack by another of the molecules, on another bond or on a capping group may be faster. Most of that search ran on a quicker network that we taught to copy the potential, which then refined the lowest. All structures are closed shells, so no path by way of radicals, or of the solid's own electrons and holes, was searched.", "structures_and_vibrations": "B3LYP-D4 in PySCF, in a C-PCM continuum of water with SMD's radii (but at least 2 Å for metals), then converged the lowest candidates, followed each saddle downhill to both its ends by relaxations in short steps, and gave the vibrations, by differences of its forces. Its basis is def2-SVP on H to F, and def2-TZVP on heavier atoms without the main groups' f functions, with diffuse functions on N, chalcogens and halogens. Every structure, vibration and energy here is from DFT or beyond. ", "energies": "Final energies are single points by PySCF, in the def2-TZVPD basis with density fitting, in SMD's continuum of water at 25 °C, with SMD18's radii for Br and I and at least 2 Å for each metal. Elements past Kr have def2's scalar-relativistic core potentials, and there is no other relativity, no spin–orbit coupling and no counterpoise correction. The second continuum is C-PCM, with 1.2 times the van der Waals radii (1.32 Å for H, and at least 2.4 Å for metals) and no surface tensions. The values in a vacuum are on the same structures. There most ions with two or more negative charges don't bind their last electrons, which only the basis holds in. CCSD(T) is a composite estimate of its basis limit in a vacuum, with ωB97M-V's solvation energy added: Hartree–Fock in quadruple zeta, MP2's correlation extrapolated from triple and quadruple zeta (both by PySCF), and Psi4's DLPNO-CCSD(T) less its local MP2 in triple zeta, with its normal cut-offs, but for a tight one on pairs and looser ones on triples. The bases are jun-cc-pV(n+d)Z for H, B to F and Al to Cl, cc-pwCVnZ for the d block, and aug-cc-pwCVnZ less its highest diffuse shell for the heavier p block, with core potentials from Cu on. The d block's outer cores and the heavier p block's d shells are correlated, and other cores are frozen. On 14 small reactions of ours, the local approximation was 0.014 eV (0.6% of their mean size) from canonical CCSD(T) on average, and at most 0.04 eV (3%), and bound every complex a little too weakly.", "charges_and_bond_orders": "Charges, Wiberg's bond orders (both in intrinsic atomic orbitals) and frontier levels are ωB97M-V's in SMD. Atoms are numbered by their lines in that point's own structure, and angles are in degrees.", "free_energies": "A free energy adds to each method's energy the zero-point and thermal terms of a rigid rotor and harmonic oscillator, with Grimme's free-rotor entropy for soft modes, at 1 mol/L. Each state is the lowest arrangement that was found for it, with no symmetry number or entropy of conformers, so values are for one bond. Changes of conformer and of hydrogen bonds, the moves of protons away from an intermediate's centre or within the reactants' and products' complexes, and a metal's uptake of water are all taken to be fast.", "barriers_and_rates": "The barrier is the largest rise in free energy along the path, from the separate reactants, their complex, or any intermediate that is reached before that rise's top. B3LYP-D4, with estimated thermal terms, judges which minima off the path are so reached. But where such a minimum seemed deep enough to raise the barrier, and its way in lay within about 30 kJ/mol of that top, ωB97M-V at 25 °C settles it for all methods. Every method's barrier is along the path that is lowest by ωB97M-V, which needn't be its own lowest. Rates are Eyring's, with no tunnelling or recrossing. The continuum is that of pure water at 25 °C at every temperature, which is a rough stand-in for a hot or concentrated bath, and its own entropy is counted in the energy. Bringing molecules together costs a gas's entropy here, so a barrier from the separate reactants probably grows too fast with temperature, by roughly 15 kJ/mol in 100 K, and these rates give no reliable activation energy."}, "known_errors": "These calculations missed their check against measurements, in every method. On 31 measured rates of molecules in water, ωB97M-V's barriers are 13 kJ/mol (17%) off on average, which is over a hundredfold in rate. It orders 49 of 53 clearly different pairs of molecules' rates rightly, but its differences are about as far off as the measured ones are large. Against 19 etch rates of Si, Ge and their compounds, each taken as one site's barrier, it's 27 kJ/mol (30%) off, and orders only 16 of 21 clear pairs rightly, so it doesn't predict selectivities. Its 22 activation energies are 30 kJ/mol (51%) too low on average. No molecule tested an oxidation, fluoride's attack on Si, or any bond of Si or Ge but Si–O, and nothing tested HfO₂, ZrO₂, a low-k film or any III–V compound but AlN. For Si–Si and Si–H bonds, ωB97M-V's barriers are 4 kJ/mol (5%) off on average against five etch rates of silicon, in baths with no oxidant. Water's own path also runs in such a bath, so a barrier above water's doesn't mean that this etchant slows the step. In our own tests, three new searches in place of the one, with an earlier and less thorough way of following them up, moved 102 barriers by 4 kJ/mol (6%) on average, 13 of them by over 10, and by at most 26. Converging and vibrating the structures again in a triple-zeta basis on every atom moved 21 smaller cases' barriers by 1.2 kJ/mol (1.4%) on average, and by at most 4. The forces leave out the grid's response. Adding it, on a finer grid, moved 34 structures' free energies by 0.3 kJ/mol on average (0.4% of a typical barrier), and by at most 3.", "separate_reactants": {"about": "The zero of every level is the cluster alone at 1 mol/L, and the etchant together with its waters at 1 mol/L, each in the continuum.", "cluster": {"centre": "Si2", "centre's_charge": 0.63, "centre's_neighbours": [{"atoms": "Si2–Si4", "group": "SiH₃, which leaves", "length_ang": 2.354, "bond_order": 0.95, "charge": 0.35}, {"atoms": "Si2–O1", "group": "OH", "length_ang": 1.679, "bond_order": 0.74, "charge": -0.9, "hydrogen_bonds_accepted": 0, "angle_from_the_leaving_atom": 111}, {"atoms": "Si2–Si3", "group": "SiH₃", "length_ang": 2.343, "bond_order": 0.96, "charge": 0.38, "angle_from_the_leaving_atom": 112}, {"atoms": "Si2–As5", "group": "AsH₂", "length_ang": 2.394, "bond_order": 0.95, "charge": -0.07, "angle_from_the_leaving_atom": 107}], "highest_filled_eV": -8.806, "lowest_empty_eV": 0.796}, "etchant_with_its_waters": {"molecules": "OH⁻ + 3 H₂O", "highest_filled_eV": -9.85}}, "mechanism": "associative: the centre takes a new group, and the bond breaks afterwards", "lowest_path_found": [{"point": "the reactants' complex", "molecules": "AsSi₃H₈O⁻ + 4 H₂O", "free_energy_at_25_C_kJ_per_mol": {"ωB97M-V": -13.7, "PBE0-D3(BJ)": -15.7, "r²SCAN-D4": -19.0, "LC-ωPBE-D3(BJ)": -10.7, "ωB97M-V in C-PCM": -17.2}, "energy_without_thermal_terms_by_ωB97M-V_kJ_per_mol": -80.1, "centre": "Si2", "centre's_charge": 0.68, "centre's_neighbours": [{"atoms": "Si2–Si5", "group": "SiH₃, which leaves", "length_ang": 2.36, "bond_order": 0.93, "charge": 0.31}, {"atoms": "Si2–O1", "group": "O", "length_ang": 1.62, "bond_order": 0.9, "charge": -1.02, "hydrogen_bonds_accepted": 3, "angle_from_the_leaving_atom": 113}, {"atoms": "Si2–Si3", "group": "SiH₃", "length_ang": 2.355, "bond_order": 0.93, "charge": 0.31, "angle_from_the_leaving_atom": 108}, {"atoms": "Si2–As4", "group": "AsH₂", "length_ang": 2.411, "bond_order": 0.9, "charge": -0.13, "angle_from_the_leaving_atom": 105}]}, {"point": "saddle 1", "what": "Between the two ends of its descents, Si2–O6 forms.", "unstable_mode_per_cm": "86i", "that_mode_mostly_changes": ["Si2–O6"], "free_energy_at_25_C_kJ_per_mol": {"ωB97M-V": 40.9, "PBE0-D3(BJ)": 45.6, "r²SCAN-D4": 37.3, "LC-ωPBE-D3(BJ)": 48.9, "ωB97M-V in C-PCM": 32.2}, "energy_without_thermal_terms_by_ωB97M-V_kJ_per_mol": -36.6, "centre": "Si2", "centre's_charge": 0.7, "centre's_neighbours": [{"atoms": "Si2–Si5", "group": "SiH₃, which leaves", "length_ang": 2.34, "bond_order": 0.94, "charge": 0.35}, {"atoms": "Si2–O1", "group": "OH", "length_ang": 1.67, "bond_order": 0.74, "charge": -0.91, "hydrogen_bonds_accepted": 0, "angle_from_the_leaving_atom": 117}, {"atoms": "Si2–Si3", "group": "SiH₃", "length_ang": 2.372, "bond_order": 0.91, "charge": 0.29, "angle_from_the_leaving_atom": 105}, {"atoms": "Si2–As4", "group": "AsH₂", "length_ang": 2.39, "bond_order": 0.93, "charge": -0.09, "angle_from_the_leaving_atom": 116}, {"atoms": "Si2–O6", "group": "OH", "length_ang": 2.526, "bond_order": 0.12, "charge": -0.91, "hydrogen_bonds_accepted": 2, "angle_from_the_leaving_atom": 74}]}, {"point": "intermediate 1", "what": "an adduct", "molecules": "AsSi₃H₁₀O₂⁻ + 3 H₂O", "free_energy_at_25_C_kJ_per_mol": {"ωB97M-V": 1.5, "PBE0-D3(BJ)": 8.3, "r²SCAN-D4": 4.6, "LC-ωPBE-D3(BJ)": 10.8, "ωB97M-V in C-PCM": -9.6}, "energy_without_thermal_terms_by_ωB97M-V_kJ_per_mol": -75.4, "centre": "Si2", "centre's_charge": 0.89, "centre's_neighbours": [{"atoms": "Si2–Si5", "group": "SiH₃, which leaves", "length_ang": 2.347, "bond_order": 0.93, "charge": 0.32}, {"atoms": "Si2–O1", "group": "OH", "length_ang": 1.71, "bond_order": 0.66, "charge": -0.87, "hydrogen_bonds_accepted": 1, "angle_from_the_leaving_atom": 121}, {"atoms": "Si2–Si3", "group": "SiH₃", "length_ang": 2.348, "bond_order": 0.92, "charge": 0.29, "angle_from_the_leaving_atom": 116}, {"atoms": "Si2–As4", "group": "AsH₂", "length_ang": 2.712, "bond_order": 0.54, "charge": -0.4, "angle_from_the_leaving_atom": 88}, {"atoms": "Si2–O6", "group": "OH", "length_ang": 1.787, "bond_order": 0.52, "charge": -0.91, "hydrogen_bonds_accepted": 1, "angle_from_the_leaving_atom": 99}]}, {"point": "saddle 2", "what": "Between the two ends of its descents, Si2–Si5 breaks.", "unstable_mode_per_cm": "54i", "that_mode_mostly_changes": ["Si2–Si5"], "free_energy_at_25_C_kJ_per_mol": {"ωB97M-V": 20.9, "PBE0-D3(BJ)": 32.8, "r²SCAN-D4": 30.3, "LC-ωPBE-D3(BJ)": 43.9, "ωB97M-V in C-PCM": 8.9}, "energy_without_thermal_terms_by_ωB97M-V_kJ_per_mol": -52.6, "centre": "Si2", "centre's_charge": 1.11, "centre's_neighbours": [{"atoms": "Si2–Si5", "group": "SiH₃, which leaves", "length_ang": 3.453, "bond_order": 0.14, "charge": -0.28}, {"atoms": "Si2–O1", "group": "OH", "length_ang": 1.673, "bond_order": 0.73, "charge": -0.9, "hydrogen_bonds_accepted": 1, "angle_from_the_leaving_atom": 176}, {"atoms": "Si2–Si3", "group": "SiH₃", "length_ang": 2.342, "bond_order": 0.93, "charge": 0.32, "angle_from_the_leaving_atom": 73}, {"atoms": "Si2–As4", "group": "AsH₂", "length_ang": 2.387, "bond_order": 0.91, "charge": -0.12, "angle_from_the_leaving_atom": 74}, {"atoms": "Si2–O9", "group": "OH", "length_ang": 1.68, "bond_order": 0.69, "charge": -0.89, "hydrogen_bonds_accepted": 1, "angle_from_the_leaving_atom": 75}]}, {"point": "intermediate 2", "what": "an intermediate with the bond broken and a new group on the centre", "molecules": "AsSi₂H₇O₂ + SiH₃⁻ + 3 H₂O", "free_energy_at_25_C_kJ_per_mol": {"ωB97M-V": -2.1, "PBE0-D3(BJ)": 6.4, "r²SCAN-D4": 1.7, "LC-ωPBE-D3(BJ)": 19.4, "ωB97M-V in C-PCM": -11.9}, "energy_without_thermal_terms_by_ωB97M-V_kJ_per_mol": -67.8, "centre": "Si2", "centre's_charge": 1.15, "centre's_neighbours": [{"atoms": "Si2–Si5", "group": "SiH₃, which leaves", "length_ang": 4.119, "bond_order": 0, "charge": -0.26}, {"atoms": "Si2–O1", "group": "OH", "length_ang": 1.65, "bond_order": 0.77, "charge": -0.94, "hydrogen_bonds_accepted": 0, "angle_from_the_leaving_atom": 105}, {"atoms": "Si2–Si3", "group": "SiH₃", "length_ang": 2.348, "bond_order": 0.93, "charge": 0.32, "angle_from_the_leaving_atom": 69}, {"atoms": "Si2–As4", "group": "AsH₂", "length_ang": 2.381, "bond_order": 0.91, "charge": -0.12, "angle_from_the_leaving_atom": 143}, {"atoms": "Si2–O8", "group": "OH", "length_ang": 1.657, "bond_order": 0.75, "charge": -0.9, "hydrogen_bonds_accepted": 1, "angle_from_the_leaving_atom": 47}]}, {"point": "saddle 3", "what": "Between the two ends of its descents, H22 moves from O8 to Si5.", "unstable_mode_per_cm": "1041i", "that_mode_mostly_changes": ["O8–H22", "Si5–H22"], "free_energy_at_25_C_kJ_per_mol": {"ωB97M-V": -1.5, "PBE0-D3(BJ)": 2.6, "r²SCAN-D4": -7.7, "LC-ωPBE-D3(BJ)": 15.8, "ωB97M-V in C-PCM": -11.6}, "energy_without_thermal_terms_by_ωB97M-V_kJ_per_mol": -56.0, "centre": "Si2", "centre's_charge": 1.16, "centre's_neighbours": [{"atoms": "Si2–Si5", "group": "SiH₃, which leaves", "length_ang": 4.052, "bond_order": 0, "charge": -0.06}, {"atoms": "Si2–O1", "group": "OH", "length_ang": 1.657, "bond_order": 0.76, "charge": -0.94, "hydrogen_bonds_accepted": 0, "angle_from_the_leaving_atom": 112}, {"atoms": "Si2–Si3", "group": "SiH₃", "length_ang": 2.352, "bond_order": 0.92, "charge": 0.3, "angle_from_the_leaving_atom": 70}, {"atoms": "Si2–As4", "group": "AsH₂", "length_ang": 2.39, "bond_order": 0.89, "charge": -0.14, "angle_from_the_leaving_atom": 138}, {"atoms": "Si2–O8", "group": "OH", "length_ang": 1.633, "bond_order": 0.82, "charge": -0.96, "hydrogen_bonds_accepted": 1, "angle_from_the_leaving_atom": 43}], "other_changing_bonds": [{"atoms": "Si5–H22", "length_ang": 1.888, "bond_order": 0.49}, {"atoms": "O8–H22", "length_ang": 1.19, "bond_order": 0.43}], "other_imaginary_modes_counted_as_real_per_cm": ["10i"]}, {"point": "the products' complex", "molecules": "AsSi₂H₆O₂⁻ + SiH₄ + 3 H₂O", "free_energy_at_25_C_kJ_per_mol": {"ωB97M-V": -102.9, "PBE0-D3(BJ)": -80.3, "r²SCAN-D4": -97.7, "LC-ωPBE-D3(BJ)": -87.3, "ωB97M-V in C-PCM": -107.6}, "energy_without_thermal_terms_by_ωB97M-V_kJ_per_mol": -163.3, "centre": "Si2", "centre's_charge": 1.18, "centre's_neighbours": [{"atoms": "Si2–Si5", "group": "SiH₄, which leaves", "length_ang": 4.339, "bond_order": 0, "charge": 0.57}, {"atoms": "Si2–O1", "group": "OH", "length_ang": 1.67, "bond_order": 0.72, "charge": -0.94, "hydrogen_bonds_accepted": 0}, {"atoms": "Si2–Si3", "group": "SiH₃", "length_ang": 2.357, "bond_order": 0.9, "charge": 0.28}, {"atoms": "Si2–As4", "group": "AsH₂", "length_ang": 2.405, "bond_order": 0.83, "charge": -0.19}, {"atoms": "Si2–O8", "group": "O", "length_ang": 1.6, "bond_order": 0.95, "charge": -1.07, "hydrogen_bonds_accepted": 2}]}], "barrier": {"at_25_C_kJ_per_mol": {"ωB97M-V": 54.6, "PBE0-D3(BJ)": 61.3, "r²SCAN-D4": 56.2, "LC-ωPBE-D3(BJ)": 59.6, "ωB97M-V in C-PCM": 49.5}, "range_over_the_methods_kJ_per_mol": 11.8, "that_range_as_percent_of_ωB97M-V's_barrier": 22, "by_ωB97M-V_it_runs": "from the reactants' complex to saddle 1", "its_parts_by_ωB97M-V_kJ_per_mol": {"energy_in_a_vacuum": 20.1, "the_continuum": 23.4, "zero_point_energy": 0.4, "thermal_enthalpy": -6.4, "minus_T_times_entropy": 17.1}, "the_same_rise_by_the_structures'_B3LYP-D4_kJ_per_mol": 70.0}, "rates": [{"celsius": 25, "barrier_by_ωB97M-V_kJ_per_mol": 54.6, "log10_of_the_rate_per_second_with_1_mol_per_L_of_etchant": {"ωB97M-V": 3.2, "PBE0-D3(BJ)": 2.1, "r²SCAN-D4": 2.9, "LC-ωPBE-D3(BJ)": 2.4, "ωB97M-V in C-PCM": 4.1}, "log10_of_the_dilute_rate_constant_from_the_separate_reactants_by_ωB97M-V_L_per_mol_s": 5.6}, {"celsius": 80, "barrier_by_ωB97M-V_kJ_per_mol": 56.9, "log10_of_the_rate_per_second_with_1_mol_per_L_of_etchant": {"ωB97M-V": 4.4, "PBE0-D3(BJ)": 3.5, "r²SCAN-D4": 4.2, "LC-ωPBE-D3(BJ)": 3.7, "ωB97M-V in C-PCM": 5.2}}], "net_reaction": {"about": "That bond's reaction with the neutral reagent, between separate molecules in the continuum with no explicit water, each at 1 mol/L but for water, which is pure. Against eight measured equilibria, ωB97M-V's net reactions are 28 kJ/mol (109%) too favourable for the four in which HF replaces a borate's OH, and 6 (47%) off on average for the rest.", "smiles": "O + O[Si]([SiH3])([SiH3])[AsH2] >> O[Si](O)([SiH3])[AsH2] + [SiH4]", "free_energy_at_25_C_kJ_per_mol": {"ωB97M-V": -105.9, "PBE0-D3(BJ)": -82.8, "r²SCAN-D4": -97.8, "LC-ωPBE-D3(BJ)": -91.2, "CCSD(T)": -98.9, "ωB97M-V in C-PCM": -110.7}, "energy_without_thermal_terms_by_ωB97M-V_kJ_per_mol": -90.4}, "starts_in_the_search": 9661, "series": ["Si(SiH₃)(OH)R–SiH₃, in which what changes is the group R on the centre", "Si(AsH₂)(SiH₃)(OH)–SiH₃ with each etchant"], "structures_ang": {"the separate cluster": ["O -0.604 0.955 -1.880", "Si -0.245 0.075 -0.496", "Si -0.533 1.563 1.290", "Si 1.954 -0.762 -0.576", "As -1.723 -1.800 -0.321", "H -0.540 0.503 -2.735", "H 0.369 2.744 1.198", "H -0.238 0.842 2.557", "H -1.940 2.046 1.335", "H 2.278 -1.454 0.701", "H 2.108 -1.738 -1.690", "H 2.938 0.335 -0.781", "H -1.033 -2.283 0.953", "H -2.791 -1.025 0.446"], "the reactants' complex": ["O 0.702 0.155 -0.156", "Si -0.890 0.122 -0.449", "Si -2.139 1.321 1.148", "As -1.694 -2.151 -0.437", "Si -1.444 0.951 -2.589", "O 2.292 1.221 -1.991", "O 1.486 1.005 2.209", "O 2.355 -1.610 2.763", "O 1.918 -2.194 0.044", "H 1.691 0.806 -1.305", "H -2.000 0.717 2.503", "H -3.587 1.298 0.796", "H -1.734 2.753 1.260", "H -1.828 -2.220 1.083", "H -3.152 -1.743 -0.633", "H -1.045 2.377 -2.761", "H -2.914 0.871 -2.826", "H -0.777 0.173 -3.671", "H 2.366 0.554 -2.688", "H 1.196 0.724 1.287", "H 2.195 1.649 2.067", "H 2.096 -0.665 2.685", "H 2.232 -1.943 1.846", "H 1.449 -1.313 -0.068", "H 1.228 -2.857 -0.116"], "saddle 1": ["O -0.394 1.513 -0.056", "Si -1.061 0.004 -0.317", "Si -3.301 0.694 -0.684", "As -0.482 -0.988 -2.413", "Si -1.160 -1.440 1.521", "O 1.324 -0.709 0.115", "O 2.360 0.258 2.248", "O 2.789 0.506 -1.610", "O 2.295 2.362 0.417", "H 0.565 1.619 0.119", "H -4.200 -0.488 -0.841", "H -3.876 1.509 0.430", "H -3.470 1.513 -1.923", "H -1.914 -1.281 -2.860", "H -0.273 -2.390 -1.858", "H -2.571 -1.736 1.922", "H -0.517 -2.757 1.262", "H -0.510 -0.829 2.714", "H 1.381 -1.670 0.026", "H 1.654 0.332 2.907", "H 1.922 -0.203 1.438", "H 2.234 0.638 -2.394", "H 2.200 -0.039 -0.967", "H 2.412 1.734 1.168", "H 2.593 1.845 -0.365"], "intermediate 1": ["O -0.516 1.081 -0.888", "Si -0.728 0.113 0.505", "Si 1.017 -1.235 1.312", "As 0.683 2.129 1.644", "Si -2.449 0.563 2.036", "O -1.569 -1.105 -0.495", "O -0.090 -2.121 -2.519", "O 2.056 1.673 -1.615", "O 2.451 -0.951 -2.580", "H -1.922 -1.851 0.013", "H 0.846 -2.709 1.118", "H 1.185 -1.013 2.777", "H 2.317 -0.882 0.674", "H -0.337 3.232 1.357", "H 0.242 2.002 3.103", "H -2.956 1.958 1.896", "H -1.957 0.407 3.433", "H -3.653 -0.322 1.916", "H -0.661 -1.759 -1.789", "H -0.566 -1.911 -3.336", "H -0.921 0.688 -1.678", "H 2.509 1.864 -0.778", "H 1.118 1.522 -1.342", "H 2.356 -0.039 -2.228", "H 1.545 -1.333 -2.540"], "saddle 2": ["O 0.734 1.526 0.187", "Si 0.511 -0.122 0.375", "Si 0.065 -0.415 2.655", "As 2.475 -1.272 -0.343", "Si -0.166 -3.477 0.828", "O 0.955 2.299 -2.408", "O -1.737 1.678 -2.199", "O -1.537 3.153 0.216", "O -0.816 -0.425 -0.611", "H 0.946 1.828 -0.735", "H 0.298 0.856 3.411", "H -1.351 -0.797 2.900", "H 0.953 -1.441 3.260", "H 3.163 -0.022 -0.903", "H 1.881 -1.644 -1.697", "H 0.914 -4.035 1.747", "H -0.027 -4.521 -0.280", "H -1.362 -4.114 1.535", "H 1.417 1.638 -2.947", "H -1.515 0.833 -1.748", "H -0.006 2.095 -2.516", "H -0.737 2.595 0.353", "H -2.162 2.863 0.898", "H -1.050 -1.373 -0.535", "H -1.846 2.294 -1.442"], "intermediate 2": ["O 1.668 0.723 0.596", "Si 0.305 0.831 -0.327", "Si -0.514 3.011 -0.026", "As 0.840 0.311 -2.588", "Si -2.784 0.860 2.397", "O 1.846 -2.928 -1.486", "O -0.559 -2.978 -0.186", "O -0.839 -0.292 0.093", "O 3.213 -1.463 0.369", "H 2.239 -0.093 0.527", "H -0.648 3.405 1.403", "H 0.414 3.980 -0.675", "H -1.843 3.152 -0.680", "H 1.609 1.609 -2.811", "H -0.469 0.881 -3.125", "H -2.123 1.471 3.629", "H -3.674 2.047 2.043", "H -3.839 0.034 3.129", "H 1.717 -2.244 -2.165", "H -1.295 -3.293 -0.732", "H -0.712 -2.005 -0.082", "H -1.488 0.006 0.845", "H 0.958 -3.002 -1.052", "H 3.229 -1.973 1.193", "H 2.750 -2.048 -0.287"], "saddle 3": ["O 1.715 0.692 0.514", "Si 0.261 0.782 -0.276", "Si -0.485 2.989 0.044", "As 0.645 0.296 -2.584", "Si -2.851 0.796 2.318", "O 1.650 -2.960 -1.560", "O -0.617 -2.942 -0.028", "O -0.845 -0.296 0.255", "O 3.216 -1.529 0.162", "H 2.277 -0.118 0.383", "H -0.639 3.372 1.477", "H 0.482 3.945 -0.567", "H -1.798 3.196 -0.625", "H 1.359 1.613 -2.874", "H -0.716 0.825 -3.025", "H -3.700 1.971 1.879", "H -3.925 -0.118 2.876", "H -2.274 1.349 3.604", "H 1.452 -2.272 -2.220", "H -0.446 -3.308 0.853", "H -0.717 -1.959 0.115", "H -1.627 0.099 1.061", "H 0.823 -3.009 -1.014", "H 4.053 -1.329 -0.283", "H 2.705 -2.084 -0.484"], "the products' complex": ["O 1.463 0.787 0.494", "Si 0.636 0.600 -0.945", "Si -0.433 2.675 -1.271", "As 2.334 0.256 -2.614", "Si -1.479 -0.360 2.721", "O -2.960 -0.126 -1.076", "O 0.383 -2.851 0.162", "O -0.377 -0.638 -0.980", "O 2.519 -1.616 1.311", "H 1.912 -0.029 0.829", "H -1.471 2.976 -0.241", "H 0.540 3.806 -1.250", "H -1.111 2.713 -2.598", "H 2.852 1.692 -2.586", "H 1.398 0.527 -3.788", "H -2.301 -0.275 3.955", "H -1.852 -1.585 1.974", "H -0.047 -0.423 3.095", "H -1.973 -0.317 -1.018", "H -0.288 -3.069 0.825", "H 0.046 -2.005 -0.288", "H -1.731 0.836 1.883", "H -3.146 0.440 -0.314", "H 3.303 -1.853 0.793", "H 1.782 -2.161 0.926"]}, "run_times": ["search by a learned potential (OrbMol-v2) plus a model of solvation (25 atoms): 770 s on 32 vCPUs (AMD EPYC).", "convergence of saddles, with the descents to their ends, by B3LYP-D4 in C-PCM water, in PySCF, 3 runs (25 atoms): 694 to 1,172 s each on 8 vCPUs (AMD EPYC).", "relaxation of the lowest candidates by B3LYP-D4 in C-PCM water, in PySCF, 4 runs (25 atoms): 491 to 600 s each on 8 vCPUs (AMD EPYC, Intel Xeon).", "vibrations by B3LYP-D4 in C-PCM water, in PySCF, 8 runs (14 to 25 atoms): 140 to 1,134 s each on 16 vCPUs (AMD EPYC, Intel Xeon).", "search by a learned potential (OrbMol-v2) plus a model of solvation, 3 runs (11 to 14 atoms): 17 to 298 s each on 16 vCPUs (AMD EPYC).", "relaxation of the lowest candidates by B3LYP-D4 in C-PCM water, in PySCF, 5 runs (3 to 14 atoms): 15 to 147 s each on 4 vCPUs (AMD EPYC).", "vibrations by B3LYP-D4 in C-PCM water, in PySCF, 4 runs (3 to 12 atoms): 7 to 216 s each on 4 vCPUs (AMD EPYC).", "search by a learned potential (OrbMol-v2) plus a model of solvation, 2 runs (3 to 5 atoms): 10 to 16 s each on 4 vCPUs (AMD EPYC).", "def2-TZVPD single points in PySCF, in four functionals in SMD water, and in ωB97M-V also in C-PCM and a vacuum, 12 runs (3 to 25 atoms): 18 to 937 s each on 4 vCPUs (AMD EPYC)."]}